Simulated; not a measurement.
{"formula": "La2MnRh4Sb3", "space_group": "P-4m2", "property": "orbital make-up of the electronic states", "method": {"name": "r²SCAN, with Löwdin's projections of the states", "program": "our DFT code", "known_error": "In our tests on 61 crystals, our DFT code and VASP agreed within 0.05 eV on a centre and 1 point on a share nine times in ten, but another choice of orbitals often changes a share by 10 to 60% of itself, and typically moves a centre by 0.1 eV, or by 0.3 for an early metal's d and 0.7 for a metal's p."}, "notes": ["Our DFT code projects the states on free atoms' orbitals, made orthogonal by Löwdin's method, and our own script averages over energy, so counts and shares are approximate.", "A shell's centre is the mean energy of the middle 80% of its filled states, over all its element's atoms, and its marks are the means around their 10% and 90% points. Its count includes its share of the bonds, so a formally empty shell has one too.", "Energies are from the Fermi level, and states are counted down to −12 eV, or −17 for La 5d, Sb 5s and Sb 5p. A shell may have gaps between its marks, so its centre is a mean and needn't be a level. Weight in a distant band can pull a mark far out, and the centre too.", "Densities of states are of both spins, and are converged to about 5%, except beside narrow peaks and in dips. Those at the Fermi level are averaged over about 0.1 eV, so beside a steep edge they take in its tail.", "The rest of the states lies in shells that aren't named, such as most elements' outer s, or in no orbital, as between the atoms. Most metals' empty p shells aren't projected on, so their neighbours' counts and shares take in part of that weight.", "The d shell of La is wide enough to take in part of the neighbours' states, so its weight in the filled states and at the Fermi level can be too high.", "The f shell of La is empty in the free atom, so its count is mixed in from other states, and its weight in the filled states and at the Fermi level depends much on the projection.", "These states are calculated without spin–orbit coupling, which would split Sb 5p.", "The remaining notes are on the crystal's structure and ground state.", "r²SCAN can give a metal moments that are too large, or that the real one lacks, and can choose the wrong order."], "structure": {"cell": {"a": 4.433, "c": 10.7}, "sites": [["La", "2g", 0, 0.5, 0.2478], ["Mn", "1a", 0, 0, 0], ["Rh", "1c", 0.5, 0.5, 0.5], ["Rh", "1d", 0, 0, 0.5], ["Rh", "2g", 0, 0.5, 0.8749], ["Sb", "1b", 0.5, 0.5, 0], ["Sb", "2g", 0, 0.5, 0.6338]], "relaxed_in": "r²SCAN", "starting_structure": "a calculated one from the Alexandria database"}, "values": {"filled_shells": {"La 5d": {"electrons_per_atom": 2.2, "centre_eV": -2.5, "lower_mark_eV": null, "upper_mark_eV": -0.4}, "La 4f": {"electrons_per_atom": 0.2, "centre_eV": -1.89, "lower_mark_eV": -4.6, "upper_mark_eV": -0.3}, "Mn 3d": {"electrons_per_atom": 5.5, "centre_eV": -3.21, "lower_mark_eV": -4.4, "upper_mark_eV": -1.5}, "Rh 4d": {"electrons_per_atom": 8.5, "centre_eV": -2.67, "lower_mark_eV": -4.6, "upper_mark_eV": -1.2}, "Sb 5s": {"electrons_per_atom": 1.5, "centre_eV": -10.32, "lower_mark_eV": -10.8, "upper_mark_eV": -6.7}, "Sb 5p": {"electrons_per_atom": 3.4, "centre_eV": -3.84, "lower_mark_eV": -5.4, "upper_mark_eV": -0.9}}, "states_at_the_fermi_level_per_eV_per_atom": 0.49, "mean_states_per_eV_per_atom_in_ranges_from_the_fermi_level": {"−1.5 to 0 eV": 0.6, "−0.3 to 0 eV": 0.48, "0 to 0.3 eV": 0.74, "0 to 1.5 eV": 0.54}, "shares_at_the_fermi_level_percent": {"Rh 4d": 41, "La 5d": 23, "Sb 5p": 17, "Mn 3d": 5, "La 4f": 3, "Sb 5s": 1, "the rest": 10}, "states_at_the_fermi_level_per_eV_per_atom_of_its_element": {"La 5d": 0.57, "La 4f": 0.066, "Mn 3d": 0.24, "Rh 4d": 0.5, "Sb 5s": 0.016, "Sb 5p": 0.28}}, "ground_state": {"method": "r²SCAN", "program": "our DFT code", "energy_above_hull_meV_per_atom": 0, "magnetic_order": "ferrimagnetic"}, "notes_on_the_results": {"notes": ["Part of La 5d lies far down, among the s bands, which pull its lower mark down to −7.1 eV, so that isn't given as a value.", "Within 1.5 eV of the Fermi level the density of states, per eV and atom and averaged over about 0.1 eV, is highest (0.95) at the lower end of that range. Within 1.5 eV of the Fermi level it is lowest (0.32) at +1.40 eV."]}, "run_times": {"this_property": ["Our DFT code, r²SCAN single point with density of states (40 atoms, 6×6×6 k-mesh, 11×11×11 k-mesh for the density of states, spin-polarised): 45 min on 16 vCPUs (AMD EPYC)."]}}